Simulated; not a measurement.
{"formula": "Y2Zr2N3", "space_group": "C2/m", "property": "Bader charges", "method": {"name": "r²SCAN, with Bader's analysis of the density", "program": "our DFT code", "known_error": "In our tests on over 100 crystals, our DFT code's and VASP's mean charges of an element differed by 0.01 e in the median, and by about 0.3 e at most, in perchlorates, where our DFT code's match a calculation with all the electrons."}, "notes": ["A Bader charge is not an oxidation state: in a salt it's usually smaller, and in an alloy it also counts how the atoms share the space.", "Our own script averages the atoms' charges, and gives any maximum of the density on a bond between two like atoms of a non-metal or metalloid to those atoms.", "Electrons between the atoms, as in an electride, count as an atom's unless the density has a maximum there."], "structure": {"cell": {"a": 11.471, "b": 3.399, "c": 5.756, "beta": 105.05}, "sites": [["Y", "4i", 0.3799, 0, 0.1436], ["Zr", "4i", 0.1407, 0, 0.3518], ["N", "2a", 0, 0, 0], ["N", "4i", 0.2511, 0, 0.742]], "relaxed_in": "r²SCAN", "starting_structure": "a calculated one from the Alexandria database"}, "values": {"mean_charges_e": {"Y": 1.7, "Zr": 1.28, "N": -1.99}, "mean_basin_volumes_Å3": {"Y": 14.4, "Zr": 18.2, "N": 14.4}}, "ground_state": {"method": "r²SCAN", "program": "our DFT code", "energy_above_hull_meV_per_atom": 42, "magnetic_order": "none"}, "run_times": {"this_property": ["Our DFT code, r²SCAN single point with Bader charges (7 atoms, 972 k-points): 9 s on 16 vCPUs (AMD EPYC)."]}}